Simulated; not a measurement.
{"material": "amorphous Sn₇₁W₁₆Zn₁₃ oxide", "nominal_atomic_percent": {"O": 67.0, "Sn": 23.43, "W": 5.28, "Zn": 4.29}, "how_its_cells_were_made": "The learned potential PET-MAD-S 1.6 cooled 6 melts of about 99 atoms (starting temperature 3200 to 3600 K) at 70 to 79 K/ps, with its pressure corrected to DFT's, to 45% of their starting temperature, and then to 300 K in a few ps. VASP, in r²SCAN+rVV10 without spin, then relaxed each glass's atoms and volume at 0 K. Springs kept the hot anions from pairing. So fast a quench leaves more disorder than a real glass has, and the composition may really crystallise or unmix.", "cell": "Number 5 of 6. One cell's values scatter about the glass's.", "atoms_in_the_cell": {"O": 67, "Sn": 24, "W": 5, "Zn": 4}, "structure": {"method": "A learned potential's quench, last relaxed in r²SCAN+rVV10 by our DFT code.", "cubic_cell_side_angstrom": 11.014, "positions_angstrom": {"O": [[8.67, 8.05, 8.16], [1.53, 2.54, 4.9], [5.44, 1.15, 7.97], [10.84, 1.66, 8.9], [8.77, 4.79, 1.31], [2.42, 5.05, 2.81], [4.07, 9.39, 7.53], [8.29, 2.46, 2.89], [2.36, 9.77, 1.53], [6.16, 0.89, 1.71], [6.71, 5.25, 3.51], [0.27, 5.27, 1.58], [2.75, 8.33, 9.56], [3.66, 0.59, 2.87], [1.34, 8.16, 7.1], [6.29, 5.9, 8.59], [9.3, 4.79, 4.12], [10.56, 3.28, 6.68], [6.33, 3.55, 1.72], [10.9, 2.88, 2.97], [4.11, 10.51, 10.43], [9.01, 10.33, 3.07], [9.38, 4.49, 9.45], [4.52, 9.06, 4.46], [3.51, 4.11, 6.38], [7.47, 8.57, 5.38], [8.11, 2.37, 8.01], [10.49, 9.46, 0.55], [0.66, 6.9, 10.06], [7.72, 9.24, 0.47], [1.85, 2.14, 1.38], [9.45, 1.19, 4.72], [0.81, 4.15, 10.39], [5.68, 3.67, 7.34], [2.95, 2.29, 8.24], [10.24, 9.76, 5.62], [9.89, 7.07, 6.0], [8.37, 0.03, 6.92], [6.18, 3.81, 10.14], [2.03, 7.98, 4.09], [1.49, 10.88, 10.48], [8.84, 10.81, 9.62], [0.71, 5.3, 7.73], [10.57, 7.93, 3.03], [3.35, 6.84, 6.68], [5.18, 7.79, 10.11], [1.98, 10.27, 5.37], [3.61, 5.53, 8.9], [4.31, 3.65, 3.75], [9.95, 1.13, 1.1], [6.05, 6.47, 5.92], [7.11, 1.47, 10.36], [3.92, 1.39, 5.65], [0.62, 0.29, 3.29], [8.38, 5.07, 6.9], [0.92, 5.41, 4.83], [4.53, 6.77, 3.29], [4.27, 1.97, 0.12], [10.82, 9.29, 9.08], [7.4, 7.8, 2.69], [5.85, 6.14, 0.97], [6.61, 0.26, 4.63], [6.34, 9.85, 8.96], [5.09, 9.26, 1.92], [2.08, 7.32, 1.44], [9.17, 7.19, 0.21], [3.77, 4.66, 0.64]], "Sn": [[9.05, 8.68, 1.93], [1.89, 4.06, 1.07], [8.95, 8.81, 9.95], [3.0, 8.67, 5.92], [10.25, 5.15, 6.01], [0.09, 3.56, 8.61], [2.88, 0.56, 0.79], [8.35, 10.36, 5.03], [4.91, 4.96, 2.41], [1.32, 8.72, 10.96], [5.09, 5.56, 10.27], [4.8, 5.52, 7.11], [2.33, 0.89, 4.36], [3.41, 8.37, 2.6], [5.45, 10.77, 3.22], [10.59, 0.38, 10.36], [1.98, 6.73, 8.44], [7.48, 4.18, 8.47], [0.94, 6.49, 3.05], [2.57, 4.15, 4.63], [6.21, 7.5, 4.25], [7.33, 0.58, 8.52], [10.25, 5.58, 10.91], [10.41, 8.62, 7.2]], "W": [[8.14, 4.25, 2.86], [4.63, 9.29, 9.26], [6.0, 2.21, 0.49], [4.29, 2.29, 7.16], [10.09, 1.38, 2.94]], "Zn": [[7.85, 7.0, 6.71], [6.31, 8.01, 0.95], [9.38, 1.76, 6.59], [0.4, 9.45, 4.11]]}}, "density": {"method": "The volume that VASP's r²SCAN+rVV10 gave after the learned potential's quench.", "known_error": "It was 4% from the measured density (root mean square) in 45 oxide glasses and dense films.", "g_per_cm3": 6.34}, "thermal_conductivity": {"method": "Calculated by the harmonic theory of Allen and Feldman, in r²SCAN+rVV10 without spin, by our plane-wave PAW DFT code. That relaxed the cell's atoms again at its volume, to 0.003 eV/Å, and found its force constants by perturbation theory, at 500 eV and Γ. They were interpolated to 4×4×4 wavevectors, with the long-ranged forces of the Born charges. A mode's diffusivity sums its couplings to the others by the heat flux, and we gave that sum's delta function a Gaussian's standard deviation of 1.1 meV, which is four spacings of the lower half of the modes. The modes have Bose–Einstein statistics, and the structure is frozen at every temperature. Anharmonicity, the long free paths of sound waves, any electrons' heat and a film's interfaces are left out.", "known_error": "It usually reads low, and it failed its check on films. For about 55 bulk oxide glasses at room temperature, it gave a median 0.8 of the measured value, and 0.65 to 1.1 for eight in ten. About a quarter of those were measured as diffusivities, which we multiplied by our own heat capacities. For 19 oxide and nitride films the median was 0.8 too, but that range was 0.5 to 1.6, and it predicted the changes between one laboratory's films no better than assuming none. In–Zn and In–Ga–Zn oxides read 0.45 to 0.75, and no oxide of Hf or Zr could be checked. Other temperatures are nearly unchecked, and the cold values can be much lower still, as Si₃N₄'s was at 100 K.", "at_300_k_w_per_m_k": 0.702, "along_x_y_and_z_at_300_k_w_per_m_k": [0.694, 0.685, 0.726], "by_temperature_w_per_m_k": {"100 K": 0.397, "150 K": 0.521, "200 K": 0.603, "250 K": 0.661, "300 K": 0.702, "400 K": 0.753, "500 K": 0.782, "600 K": 0.799}}, "dielectric_response": {"method": "Perturbation theory in r²SCAN+rVV10 by our DFT code, on a shifted 2×2×2 mesh, with the ions' part from the harmonic modes at Γ. One soft mode can dominate that part in a cell.", "known_error": "These weren't themselves checked against measurements. In 356 oxide cells both constants were a median 2% above those of a method in VASP, whose static constant erred by about 25% against measured oxides. That one was 1.6 to 1.8 times too high for five of nine films with much La or Zr, and only 0.4 to 0.6 of the four highest measured constants, those of Nb₂O₅, SrTa₂O₆, LaLuO₃ and a bismuth borate.", "electronic_dielectric_constant": 4.06, "static_dielectric_constant": 14.9, "mean_born_charges_e": {"O": -2.04, "Sn": 4.2, "W": 5.38, "Zn": 2.3}}, "run_times": ["r²SCAN+rVV10 relaxation, perturbation theory with a field and Allen–Feldman sums in our DFT code (100 atoms): 541 s on 16 vCPUs (AMD EPYC)."]}